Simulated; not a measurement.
{"formula": "AgCrGeSe3", "space_group": "Cmcm", "property": "effective masses", "method": {"name": "r²SCAN without spin–orbit coupling or phonons, as the bare bands' conductivity masses, averaged over each edge's carriers at 300 K", "program": "The DFT code and BoltzTraP2 26.3.1", "known_error": "We have no test on magnets, whose masses depend strongly on the functional."}, "notes": ["A carrier's mass is the harmonic mean over directions.", "The distance to the next band is the least at one k-point, among the states within 0.1 eV of the edge.", "The moments are held in their order, which a real crystal may have lost at 300 K. Another order, even of nearly the same energy, can halve or double a heavy mass.", "Coordinates of k are in the reciprocal axes of the conventional cell.", "The remaining notes are on the crystal's structure and ground state.", "r²SCAN can choose the wrong magnetic order, or give one to a crystal that really has none."], "caution": "Some of these results are doubtful; see the notes after them.", "values": {"electron_mass_mₑ": 1.3, "electron_masses_by_direction_mₑ": {"along c": 0.77, "along b": 1.8, "along a": 2.1}, "electron_density_of_states_mass_mₑ": 3.0, "effective_density_of_conduction_states_at_300_K_per_cm3": 1.3e+20, "conduction_bottom_at": "zone-boundary point k = (0.5, 0.5, 0)", "distance_to_the_next_conduction_band_of_its_spin_eV": 0.02, "hole_mass_mₑ": 1.7, "hole_masses_by_direction_mₑ": {"along b": 1.2, "along c": 1.8, "along a": 2.4}, "hole_density_of_states_mass_mₑ": 5.0, "effective_density_of_valence_states_at_300_K_per_cm3": 2.8e+20, "valence_top_at": "near k = (0.09, 0.63, 0.33)", "distance_to_the_next_valence_band_of_its_spin_eV": 0.12}, "structure": {"cell": {"a": 3.688, "b": 14.066, "c": 10.163}, "sites": [["Ag", "4c", 0, 0.3165, 0.25], ["Cr", "4a", 0, 0, 0], ["Ge", "4c", 0, 0.666, 0.25], ["Se", "4c", 0, 0.0408, 0.25], ["Se", "8f", 0, 0.3772, 0.0157]], "relaxed_in": "r²SCAN", "starting_structure": "a calculated one from the Open Quantum Materials Database"}, "ground_state": {"method": "r²SCAN", "program": "dft", "energy_above_hull_meV_per_atom": 75, "magnetic_order": "antiferromagnetic"}, "notes_on_the_results": {"notes": ["HSE06 puts the conduction bottom near k = (0.33, 1, 0), so the electrons' masses may differ from these.", "HSE06 puts the valence top near k = (0.18, 1, 0), so the holes' masses may differ from these.", "The remaining notes are on the crystal's structure and ground state.", "Without a U, the gap in r²SCAN of a compound with moments on an open d shell can be several times too narrow."]}, "run_times": {"this_property": ["r²SCAN single point with band energies, 7 runs (12 atoms, 160 k-points, spin-polarised): from 21 s (bands at 1 k-point) to 58 s (bands at 320 k-points) on 16 vCPUs (AMD EPYC), summing to 4.4 min.", "BoltzTraP2, band interpolation and Boltzmann transport (12 atoms, 12 bands, 798 irreducible k-points): 32 s on 4 vCPUs (AMD EPYC).", "Together these used 73 vCPU-minutes."]}}